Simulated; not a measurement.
{"series": "Core levels of the products of the adsorption of compounds of Zr on Mo(110), with half a layer of O in threefold hollows (2×1)", "what_changes": "the ligands", "about": "These values are gathered from the members' own records, and the series may have further members that aren't given here. A pair of members is compared in the methods that have both. The methods disagree on it if two put it in opposite orders, each by more than any stated margin, and it's otherwise too close to tell if one is within that margin. Signs are counted likewise. A percentage is null where the mean size is within the margin. Agreement between methods doesn't show that they're right.", "quantities": [{"quantity": "Zr 3d5/2 binding energy from the Fermi level, in eV", "methods_and_checks": ["Plane-wave PAW DFT in VASP 6.6.1, as the difference of total energies with and without a core hole, corrected on a surface for the hole's periodic images. Each functional takes the same structure, which r²SCAN+rVV10 in our DFT code relaxed, mostly from a learned potential's proposal. Each element's binding energies are tied to one measured line, so the functionals' agreement on their size shows little, and it's their changes between members that test them. The runs have a frozen core, and on our test molecules r²SCAN's 2p shifts of Al, Si, P and S were on average 6 to 7% larger than all-electron PySCF's, by up to 0.6 eV, and some metals' were off by as large a share or more. A small shift whose initial- and final-state parts nearly cancel can be off by a larger one. A member with unlike atoms of an element gives the sort that its note names. Unless the quantity names an element, that atom can be of another element from one member to the next, as the one that binds comes first. Outside metals each face has its own zero, its vacuum level, so a change of binding energy between faces includes that of their potentials, and spectra wouldn't show it as it stands. Members can differ in their site and coverage, and their own records have the known errors."], "members": [{"member": "ZrCp(NMe2)3", "note": "3d5/2 of Zr in C9H17N2Zr, bonded to 2 N and 5 C, and to 2 O of the surface; its sort is unchecked against measurements", "r²SCAN": 180.93, "RPBE": 180.76, "PBEsol": 180.64}, {"member": "Zr(NEtMe)4", "note": "3d5/2 of Zr in C9H24N3Zr, bonded to 3 N, H and C, and to 2 O of the surface; its sort is unchecked against measurements", "r²SCAN": 180.53, "RPBE": 180.42, "PBEsol": 180.31}], "agreement": {"margin": 0.1, "all methods": {"on_each_member's_sign": {"agree": 2, "disagree": 0}, "on_each_pair's_order": {"agree": 1, "disagree": 0}}, "RPBE against r²SCAN": {"on_each_member's_sign": {"agree": 2, "disagree": 0}, "on_each_pair's_order": {"agree": 1, "disagree": 0}, "mean_difference": -0.14, "mean_absolute_difference_as_percent_of_the_mean_size": 0.1, "mean_absolute_difference_in_changes_between_members_as_percent_of_their_mean_size": 15.0}, "PBEsol against r²SCAN": {"on_each_member's_sign": {"agree": 2, "disagree": 0}, "on_each_pair's_order": {"agree": 1, "disagree": 0}, "mean_difference": -0.255, "mean_absolute_difference_as_percent_of_the_mean_size": 0.1, "mean_absolute_difference_in_changes_between_members_as_percent_of_their_mean_size": 17.5}}}, {"quantity": "shift of the named atom's line from the free molecule's, in eV", "methods_and_checks": ["Plane-wave PAW DFT in VASP 6.6.1, as the difference of total energies with and without a core hole, corrected on a surface for the hole's periodic images. Each functional takes the same structure, which r²SCAN+rVV10 in our DFT code relaxed, mostly from a learned potential's proposal. Each element's binding energies are tied to one measured line, so the functionals' agreement on their size shows little, and it's their changes between members that test them. The runs have a frozen core, and on our test molecules r²SCAN's 2p shifts of Al, Si, P and S were on average 6 to 7% larger than all-electron PySCF's, by up to 0.6 eV, and some metals' were off by as large a share or more. A small shift whose initial- and final-state parts nearly cancel can be off by a larger one. A member with unlike atoms of an element gives the sort that its note names. Unless the quantity names an element, that atom can be of another element from one member to the next, as the one that binds comes first. Outside metals each face has its own zero, its vacuum level, so a change of binding energy between faces includes that of their potentials, and spectra wouldn't show it as it stands. Members can differ in their site and coverage, and their own records have the known errors."], "members": [{"member": "ZrCp(NMe2)3", "note": "3d5/2 of Zr in C9H17N2Zr, bonded to 2 N and 5 C, and to 2 O of the surface; counted from free ZrCp(NMe2)3's Zr bonded to 3 N and 5 C; its sort is unchecked against measurements", "r²SCAN": 0.56, "RPBE": 0.4, "PBEsol": 0.61}, {"member": "Zr(NEtMe)4", "note": "3d5/2 of Zr in C9H24N3Zr, bonded to 3 N, H and C, and to 2 O of the surface; counted from free Zr(NEtMe)4's Zr bonded to 4 N; its sort is unchecked against measurements", "r²SCAN": 0.47, "RPBE": 0.37, "PBEsol": 0.59}], "agreement": {"margin": 0.1, "all methods": {"on_each_member's_sign": {"agree": 2, "disagree": 0}, "on_each_pair's_order": {"agree": 0, "disagree": 0, "too_close_to_tell": 1}}, "RPBE against r²SCAN": {"on_each_member's_sign": {"agree": 2, "disagree": 0}, "on_each_pair's_order": {"agree": 0, "disagree": 0, "too_close_to_tell": 1}, "mean_difference": -0.13, "mean_absolute_difference_as_percent_of_the_mean_size": 25.2, "mean_absolute_difference_in_changes_between_members_as_percent_of_their_mean_size": null}, "PBEsol against r²SCAN": {"on_each_member's_sign": {"agree": 2, "disagree": 0}, "on_each_pair's_order": {"agree": 0, "disagree": 0, "too_close_to_tell": 1}, "mean_difference": 0.085, "mean_absolute_difference_as_percent_of_the_mean_size": 16.5, "mean_absolute_difference_in_changes_between_members_as_percent_of_their_mean_size": null}}}, {"quantity": "N 1s binding energy from the Fermi level, in eV", "methods_and_checks": ["Plane-wave PAW DFT in VASP 6.6.1, as the difference of total energies with and without a core hole, corrected on a surface for the hole's periodic images. Each functional takes the same structure, which r²SCAN+rVV10 in our DFT code relaxed, mostly from a learned potential's proposal. Each element's binding energies are tied to one measured line, so the functionals' agreement on their size shows little, and it's their changes between members that test them. The runs have a frozen core, and on our test molecules r²SCAN's 2p shifts of Al, Si, P and S were on average 6 to 7% larger than all-electron PySCF's, by up to 0.6 eV, and some metals' were off by as large a share or more. A small shift whose initial- and final-state parts nearly cancel can be off by a larger one. A member with unlike atoms of an element gives the sort that its note names. Unless the quantity names an element, that atom can be of another element from one member to the next, as the one that binds comes first. Outside metals each face has its own zero, its vacuum level, so a change of binding energy between faces includes that of their potentials, and spectra wouldn't show it as it stands. Members can differ in their site and coverage, and their own records have the known errors."], "members": [{"member": "ZrCp(NMe2)3", "note": "1s of N in C2H6N, bonded to 2 C, and to 2 Mo of the surface; its sort is unchecked against measurements", "r²SCAN": 398.26, "RPBE": 398.33, "PBEsol": 398.5}, {"member": "Zr(NEtMe)4", "note": "1s of N in C3H8N, bonded to 2 C, and to 2 Mo of the surface; its sort is unchecked against measurements", "r²SCAN": 398.11, "RPBE": 398.19, "PBEsol": 398.37}], "agreement": {"margin": 0.1, "all methods": {"on_each_member's_sign": {"agree": 2, "disagree": 0}, "on_each_pair's_order": {"agree": 1, "disagree": 0}}, "RPBE against r²SCAN": {"on_each_member's_sign": {"agree": 2, "disagree": 0}, "on_each_pair's_order": {"agree": 1, "disagree": 0}, "mean_difference": 0.075, "mean_absolute_difference_as_percent_of_the_mean_size": 0.0, "mean_absolute_difference_in_changes_between_members_as_percent_of_their_mean_size": 6.7}, "PBEsol against r²SCAN": {"on_each_member's_sign": {"agree": 2, "disagree": 0}, "on_each_pair's_order": {"agree": 1, "disagree": 0}, "mean_difference": 0.25, "mean_absolute_difference_as_percent_of_the_mean_size": 0.1, "mean_absolute_difference_in_changes_between_members_as_percent_of_their_mean_size": 13.3}}}, {"quantity": "C 1s binding energy from the Fermi level, in eV", "methods_and_checks": ["Plane-wave PAW DFT in VASP 6.6.1, as the difference of total energies with and without a core hole, corrected on a surface for the hole's periodic images. Each functional takes the same structure, which r²SCAN+rVV10 in our DFT code relaxed, mostly from a learned potential's proposal. Each element's binding energies are tied to one measured line, so the functionals' agreement on their size shows little, and it's their changes between members that test them. The runs have a frozen core, and on our test molecules r²SCAN's 2p shifts of Al, Si, P and S were on average 6 to 7% larger than all-electron PySCF's, by up to 0.6 eV, and some metals' were off by as large a share or more. A small shift whose initial- and final-state parts nearly cancel can be off by a larger one. A member with unlike atoms of an element gives the sort that its note names. Unless the quantity names an element, that atom can be of another element from one member to the next, as the one that binds comes first. Outside metals each face has its own zero, its vacuum level, so a change of binding energy between faces includes that of their potentials, and spectra wouldn't show it as it stands. Members can differ in their site and coverage, and their own records have the known errors."], "members": [{"member": "ZrCp(NMe2)3", "note": "1s of C in C2H6N, bonded to 3 H and N; its sort is unchecked against measurements", "r²SCAN": 285.29, "RPBE": 285.28, "PBEsol": 285.23}, {"member": "Zr(NEtMe)4", "note": "1s of C in C3H8N, bonded to 3 H and N; its sort is unchecked against measurements", "r²SCAN": 284.95, "RPBE": 284.96, "PBEsol": 284.94}], "agreement": {"margin": 0.1, "all methods": {"on_each_member's_sign": {"agree": 2, "disagree": 0}, "on_each_pair's_order": {"agree": 1, "disagree": 0}}, "RPBE against r²SCAN": {"on_each_member's_sign": {"agree": 2, "disagree": 0}, "on_each_pair's_order": {"agree": 1, "disagree": 0}, "mean_difference": 0.0, "mean_absolute_difference_as_percent_of_the_mean_size": 0.0, "mean_absolute_difference_in_changes_between_members_as_percent_of_their_mean_size": 5.9}, "PBEsol against r²SCAN": {"on_each_member's_sign": {"agree": 2, "disagree": 0}, "on_each_pair's_order": {"agree": 1, "disagree": 0}, "mean_difference": -0.035, "mean_absolute_difference_as_percent_of_the_mean_size": 0.0, "mean_absolute_difference_in_changes_between_members_as_percent_of_their_mean_size": 14.7}}}, {"quantity": "shift from the substrate's own line, of a surface atom that the species has changed, in eV", "methods_and_checks": ["Plane-wave PAW DFT in VASP 6.6.1, as the difference of total energies with and without a core hole, corrected on a surface for the hole's periodic images. Each functional takes the same structure, which r²SCAN+rVV10 in our DFT code relaxed, mostly from a learned potential's proposal. Each element's binding energies are tied to one measured line, so the functionals' agreement on their size shows little, and it's their changes between members that test them. The runs have a frozen core, and on our test molecules r²SCAN's 2p shifts of Al, Si, P and S were on average 6 to 7% larger than all-electron PySCF's, by up to 0.6 eV, and some metals' were off by as large a share or more. A small shift whose initial- and final-state parts nearly cancel can be off by a larger one. A member with unlike atoms of an element gives the sort that its note names. Unless the quantity names an element, that atom can be of another element from one member to the next, as the one that binds comes first. Outside metals each face has its own zero, its vacuum level, so a change of binding energy between faces includes that of their potentials, and spectra wouldn't show it as it stands. Members can differ in their site and coverage, and their own records have the known errors."], "members": [{"member": "ZrCp(NMe2)3", "note": "3d5/2 of surface Mo bonded to O and 10 Mo, and to N of the species; its sort is unchecked against measurements", "r²SCAN": 0.16, "RPBE": 0.11, "PBEsol": 0.12}, {"member": "Zr(NEtMe)4", "note": "3d5/2 of surface Mo bonded to O and 10 Mo, and to N of the species; its sort is unchecked against measurements", "r²SCAN": 0.09, "RPBE": 0.07, "PBEsol": 0.07}], "agreement": {"margin": 0.1, "all methods": {"on_each_member's_sign": {"agree": 1, "disagree": 0, "too_close_to_tell": 1}, "on_each_pair's_order": {"agree": 0, "disagree": 0, "too_close_to_tell": 1}}, "RPBE against r²SCAN": {"on_each_member's_sign": {"agree": 1, "disagree": 0, "too_close_to_tell": 1}, "on_each_pair's_order": {"agree": 0, "disagree": 0, "too_close_to_tell": 1}, "mean_difference": -0.035, "mean_absolute_difference_as_percent_of_the_mean_size": 28.0, "mean_absolute_difference_in_changes_between_members_as_percent_of_their_mean_size": null}, "PBEsol against r²SCAN": {"on_each_member's_sign": {"agree": 1, "disagree": 0, "too_close_to_tell": 1}, "on_each_pair's_order": {"agree": 0, "disagree": 0, "too_close_to_tell": 1}, "mean_difference": -0.03, "mean_absolute_difference_as_percent_of_the_mean_size": 24.0, "mean_absolute_difference_in_changes_between_members_as_percent_of_their_mean_size": null}}}]}